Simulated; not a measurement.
{"formula": "In2Ga9Sn", "space_group": "P4/mmm", "property": "orbital make-up of the electronic states", "method": {"name": "r²SCAN, with Löwdin's projections of the states", "program": "our DFT code", "known_error": "In our tests on 61 crystals, our DFT code and VASP agreed within 0.05 eV on a centre and 1 point on a share nine times in ten, but another choice of orbitals often changes a share by 10 to 60% of itself, and typically moves a centre by 0.1 eV, or by 0.3 for an early metal's d and 0.7 for a metal's p."}, "notes": ["Our DFT code projects the states on free atoms' orbitals, made orthogonal by Löwdin's method, and our own script averages over energy, so counts and shares are approximate.", "A shell's centre is the mean energy of the middle 80% of its filled states, over all its element's atoms, and its marks are the means around their 10% and 90% points. Its count includes its share of the bonds, so a formally empty shell has one too.", "Energies are from the Fermi level, and states are counted down to −17 eV. A shell may have gaps between its marks, so its centre is a mean and needn't be a level. Weight in a distant band can pull a mark far out, and the centre too.", "Densities of states are of both spins, and are converged to about 5%, except beside narrow peaks and in dips. Those at the Fermi level are averaged over about 0.1 eV, so beside a steep edge they take in its tail.", "The rest of the states lies in shells that aren't named, such as most elements' outer s, or in no orbital, as between the atoms.", "These states are calculated without spin–orbit coupling, which would split In 5p and Sn 5p.", "The remaining notes are on the crystal's structure and ground state.", "r²SCAN puts grey tin, the reference for Sn, about 0.1 eV per atom too far below white tin, the metal (against the real difference in Mehl et al., arXiv:2010.07168). So a metal's formation energy can be about 0.1 eV too high for each Sn atom, as our fit to measured intermetallics also finds, with a wide scatter. That changes its energy above the hull only where elemental Sn is a competing phase."], "structure": {"cell": {"a": 4.34, "c": 12.911}, "sites": [["In", "2g", 0, 0, 0.3334], ["Ga", "1c", 0.5, 0.5, 0], ["Ga", "2e", 0, 0.5, 0.5], ["Ga", "2h", 0.5, 0.5, 0.3385], ["Ga", "4i", 0, 0.5, 0.1684], ["Sn", "1a", 0, 0, 0]], "relaxed_in": "r²SCAN", "starting_structure": "a calculated one from the Alexandria database"}, "values": {"filled_shells": {"In 5s": {"electrons_per_atom": 1.1, "centre_eV": -4.84, "lower_mark_eV": -9.6, "upper_mark_eV": -1.0}, "In 5p": {"electrons_per_atom": 1.7, "centre_eV": -4.61, "lower_mark_eV": -9.3, "upper_mark_eV": -0.8}, "Ga 4s": {"electrons_per_atom": 1.3, "centre_eV": -5.01, "lower_mark_eV": -9.5, "upper_mark_eV": -1.1}, "Ga 4p": {"electrons_per_atom": 1.7, "centre_eV": -4.17, "lower_mark_eV": -9.1, "upper_mark_eV": -0.7}, "Sn 5s": {"electrons_per_atom": 1.4, "centre_eV": -6.49, "lower_mark_eV": -10.5, "upper_mark_eV": -1.6}, "Sn 5p": {"electrons_per_atom": 2.2, "centre_eV": -3.92, "lower_mark_eV": -8.6, "upper_mark_eV": -0.7}}, "states_at_the_fermi_level_per_eV_per_atom": 0.39, "mean_states_per_eV_per_atom_in_ranges_from_the_fermi_level": {"−1.5 to 0 eV": 0.38, "−0.3 to 0 eV": 0.39, "0 to 0.3 eV": 0.43, "0 to 1.5 eV": 0.42}, "shares_at_the_fermi_level_percent": {"Ga 4p": 49, "Ga 4s": 24, "In 5p": 9, "Sn 5p": 7, "In 5s": 5, "Sn 5s": 2, "the rest": 3}, "states_at_the_fermi_level_per_eV_per_atom_of_its_element": {"In 5s": 0.13, "In 5p": 0.22, "Ga 4s": 0.13, "Ga 4p": 0.26, "Sn 5s": 0.097, "Sn 5p": 0.33}}, "ground_state": {"method": "r²SCAN", "program": "our DFT code", "energy_above_hull_meV_per_atom": 160, "magnetic_order": "none"}, "notes_on_the_results": {"notes": ["Within 1.5 eV of the Fermi level the density of states, per eV and atom and averaged over about 0.1 eV, is highest (0.46) at +1.15 eV. Within 1.5 eV of the Fermi level it is lowest (0.34) at −0.40 eV."]}, "run_times": {"this_property": ["Our DFT code, r²SCAN single point with density of states (12 atoms, 192 k-points, 1,125-point k-mesh for the density of states): 16 s on 16 vCPUs (AMD EPYC)."]}}